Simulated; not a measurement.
{"formula": "SrSnF6", "space_group": "P312", "property": "refractive index and optical absorption", "method": {"name": "r²SCAN by independent particles, moved to HSE06's gap, without excitons, local fields, phonons or spin–orbit coupling", "program": "dft", "known_error": "In our tests on 54 crystals with direct gaps over 1.2 eV, it missed the refractive index measured below the gap by 3% on average, while Abbe numbers were about a quarter too high, and absorption near the edge was often only half the measured."}, "notes": ["The onsets rest on HSE06's gap, which is too narrow in such halides, and leave out excitons, which lower a real edge and so take back part of that error. In our tests on five, that gap lay from 1.5 eV under the measured edge of absorption to 0.3 above it.", "The remaining notes are on the crystal's structure and ground state.", "The gap of a halide in r²SCAN is typically 25 to 35% too narrow, by our tests."], "caution": "The crystal's structure or ground state is in some doubt; see the notes after the results.", "values": {"refractive_index_at_long_wavelengths": 1.4, "electronic_permittivity": 1.96, "refractive_index_at_589_nm": 1.41, "refractive_index_at_589_nm_by_polarisation": {"across c": 1.4, "along c": 1.41}, "birefringence_at_long_wavelengths": 0.01, "birefringence_at_589_nm": 0.01, "abbe_number": 93, "onset_of_direct_absorption_at_1_per_μm_eV": 8.29, "onset_above_band_gap_eV": 0.25, "onset_of_direct_absorption_at_10_per_μm_eV": 8.7, "direct_absorption_at_589_nm_per_μm": 0, "efficiency_of_an_ideal_solar_cell_0.5_μm_thick_by_direct_absorption_percent": 0.0}, "structure": {"cell": {"a": 5.448, "c": 5.323}, "sites": [["Sr", "1a", 0, 0, 0], ["Sn", "1d", "1/3", "2/3", 0.5], ["F", "6l", 0.0453, 0.3707, 0.2809]], "relaxed_in": "r²SCAN", "starting_structure": "a calculated one from the Alexandria database"}, "ground_state": {"method": "r²SCAN", "program": "dft", "energy_above_hull_meV_per_atom": 20, "magnetic_order": "none"}, "notes_on_the_results": {"notes": ["Every transition is moved up by 1.45 eV, which makes the least direct gap 8.06 eV, as in HSE06. That is also its band gap, to within 0.02 eV.", "The transition across r²SCAN's least direct gap, at Γ, is weak: its Kane energy 2|p|²/m is 0.02 eV, as a mean over polarisations (0.03 across c and 0.00 along c). That is summed over the 2 transitions within about 0.03 eV of the lowest. The first transition at that point whose mean Kane energy is 1 eV or more lies 0.23 eV higher.", "Some polarisation reaches 1 per μm at 8.28 eV, and at 8.41 eV all of them do, a spread of 0.12 eV. By axis, it is first reached at 8.28 eV across c and 8.41 eV along c.", "Up to 15 eV, the mean ε₂, smoothed by 0.1 eV, has peaks of 1.3 at 9.6 eV, 2.4 at 11.7 eV, 1.8 at 13.2 eV and 1.9 at 13.7 eV.", "The remaining notes are on the crystal's structure and ground state.", "The crystal lies 20 meV per atom above another structure of this formula, one from our own calculations in space group P4_2/m."]}, "run_times": {"this_property": ["HSE06 single point with band energies (8 atoms, 4×4×4 k-mesh, bands at 2 k-points): 17 s on 16 vCPUs (AMD EPYC).", "r²SCAN single point with independent-particle optics (8 atoms, 150 k-points, 71 bands, k·p interpolation between the k-points): 15 s on 4 vCPUs (AMD EPYC).", "r²SCAN single point with independent-particle optics (8 atoms, 150 k-points, 1 k-point for the optics, 26 empty bands): 7 s on 4 vCPUs (AMD EPYC).", "Together these used 6.0 vCPU-minutes."]}}